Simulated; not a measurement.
{"formula": "Sr3PdSn3Bi2", "space_group": "P-62m", "property": "Mössbauer parameters", "of": {"nucleus": "119Sn"}, "method": {"name": "r²SCAN+rVV10", "program": "dft", "known_error": "In our tests its isomer shifts missed 27 measured ones by 0.12 mm/s on average, and its splittings were typically a quarter off, and too large for tin(II)."}, "notes": ["The parameters are for atoms at rest. Velocities are for the γ ray of 23.87 keV. The splitting has the sign of eQVzz, for the excited level's tabulated quadrupole moment Q of −132 mb (Stone, IAEA, INDC(NDS)-0833, 2021).", "The isomer shift is against CaSnO₃ or SnO₂, from the density at the nucleus by a straight line that is fitted to the measured shifts of 27 sites. How well it ranks similar crystals hasn't been tested.", "Spin–orbit coupling is left out, which can move the gradients at and beside Sn and Bi. In our tests it moved some heavy elements' by next to nothing, and Bi's in Bi₂Se₃ by over half."], "values": {"sites": {"Sn": {"isomer_shift_mm_per_s": 2.37, "quadrupole_splitting_mm_per_s": 1.22, "Vzz_1e21_V_per_m2": -13.8, "asymmetry": 0.61, "Vzz_axis": "along c"}}}, "structure": {"cell": {"a": 8.22, "c": 4.571}, "sites": [["Sr", "3f", 0.3907, 0, 0], ["Pd", "1a", 0, 0, 0], ["Sn", "3g", 0.7805, 0, 0.5], ["Bi", "2d", "1/3", "2/3", 0.5]], "relaxed_in": "r²SCAN+rVV10", "starting_structure": "a calculated one from the Alexandria database"}, "ground_state": {"method": "r²SCAN+rVV10", "program": "dft", "energy_above_hull_meV_per_atom": 63, "magnetic_order": "none"}, "notes_on_the_results": {"notes": ["By Löwdin's projections, Sn's valence shell holds 1.49 s and 2.63 p electrons, of which the p orbital along the axis of Vzz holds 1.03 electrons, and the two across it 0.80 each on average. These counts move charge from anions to cations, so they compare only between sites with like neighbours, and to about 0.03 electron. In our tests such counts followed large changes of a gradient, but not always those of about 10%. In a few test crystals an s electron was worth about +3.6 mm/s of shift, and a p electron −0.4."]}, "run_times": {"this_property": ["r²SCAN+rVV10 single point with electric field gradients, 2 runs (9 atoms): 17 s (896 k-points) and 25 s (1,800 k-points) on 16 vCPUs (AMD EPYC).", "r²SCAN+rVV10 single point (9 atoms, 396 k-points): 42 s on 4 vCPUs (AMD EPYC).", "Together these used 14 vCPU-minutes."]}}